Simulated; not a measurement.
{"formula": "Zr6RuAs2", "space_group": "P-62m", "property": "Bader charges", "method": {"name": "r²SCAN, with Bader's analysis of the density", "program": "our DFT code", "known_error": "In our tests on over 100 crystals, our DFT code's and VASP's mean charges of an element differed by 0.01 e in the median, and by about 0.3 e at most, in perchlorates, where our DFT code's match a calculation with all the electrons."}, "notes": ["A Bader charge is not an oxidation state: in a salt it's usually smaller, and in an alloy it also counts how the atoms share the space.", "Our own script averages the atoms' charges, and gives any maximum of the density on a bond between two like atoms of a non-metal or metalloid to those atoms.", "Electrons between the atoms, as in an electride, count as an atom's unless the density has a maximum there."], "structure": {"cell": {"a": 7.593, "c": 3.587}, "sites": [["Zr", "3f", 0.4145, 0, 0], ["Zr", "3g", 0.7454, 0, 0.5], ["Ru", "1a", 0, 0, 0], ["As", "2d", "1/3", "2/3", 0.5]], "relaxed_in": "r²SCAN", "starting_structure": "a calculated one from the Open Quantum Materials Database"}, "values": {"mean_charges_e": {"Zr": 1.02, "Ru": -2.39, "As": -1.87}, "mean_basin_volumes_Å3": {"Zr": 17.1, "Ru": 25.6, "As": 25.4}}, "ground_state": {"method": "r²SCAN", "program": "our DFT code", "energy_above_hull_meV_per_atom": 62, "magnetic_order": "none"}, "run_times": {"this_property": ["Our DFT code, r²SCAN single point with Bader charges (9 atoms, 686 k-points): 34 s on 4 vCPUs (AMD EPYC)."]}}